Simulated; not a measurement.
{"formula": "Sn", "space_group": "Fd-3m", "property": "plasma frequency and Fermi velocity", "method": {"name": "r²SCAN", "program": "The DFT code and BoltzTraP2 26.3.1", "known_error": "In our tests on 28 metals, its plasma frequencies missed the measured ones by 13% in the median and were mostly too high, most of all in the magnets Fe and FeSn, at 1.7 and 2.6 times the measured."}, "caution": "Some of these results are doubtful; see the notes after them.", "structure": {"origin_choice": 2, "cell": {"a": 6.566}, "sites": [["Sn", "8a", 0.125, 0.125, 0.125]], "relaxed_in": "r²SCAN", "starting_structure": "a measured one from the Crystallography Open Database"}, "values": {"plasma_frequency_eV": null, "rms_fermi_velocity_1e5_m_per_s": null, "resistivity_times_mean_free_path_1e-16_ohm_m2": null}, "measured": ["The measured band gap is 0 eV, at an unstated temperature, taken here to be of the form with space group Fd-3m (quoted by Michalcová et al., Nanomaterials, 2026).", "A measured gap includes the effects of vibrations and of spin–orbit coupling, which usually narrow it, and an optical one is lower again by the exciton's binding. Where the gap is indirect, a value that isn't said to be direct or indirect may be the lowest direct gap."], "ground_state": {"method": "r²SCAN", "program": "dft", "energy_above_hull_meV_per_atom": 0, "magnetic_order": "none"}, "notes_on_the_results": {"notes": ["BoltzTraP2 interpolated the bands from 1540 irreducible k-points. The sums over the Fermi surface are at 300 K, without spin–orbit coupling. The plasma frequency is Drude's, unscreened. All electrons are taken to have one mean free path λ, which isn't calculated. Correlations that make electrons heavier are left out. The figures below failed a check, so they are only a guide, and aren't given as values.", "The plasma frequency is 0.27 eV in all directions. The root-mean-square velocity is 3.46 × 10⁵ m/s.", "The resistivity times λ is 2600 × 10⁻¹⁶ Ω m² in all directions. A product of over 999 isn't given as a value, since it is only rough, and the k-mesh's noise can make it far too low.", "With under 0.02 states per eV and atom at the Fermi level the sums are unsure, since the k-meshes may miss or misjudge such small pockets of carriers. The valence and conduction bands overlap by next to nothing, if at all, so the number of carriers depends strongly on the temperature.", "The remaining notes are on the crystal's structure and ground state.", "The ground state's bands, in r²SCAN, touch or overlap only slightly, and that functional can close a real gap."]}, "run_times": {"this_property": ["r²SCAN single point with band energies, 9 runs (2 atoms, 9×9×9 k-mesh): from 2 s (bands at 45 k-points) to 22 s (bands at 1,540 k-points) on 4 vCPUs (AMD EPYC), summing to 57 s.", "BoltzTraP2, band interpolation and Boltzmann transport, 5 runs (2 atoms, 3 bands): from 6 s (45 irreducible k-points) to 31 s (1,540 irreducible k-points) on 4 vCPUs (Intel Xeon), summing to 60 s.", "Together these used 7.8 vCPU-minutes."]}}